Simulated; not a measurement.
{"formula": "CoPdPt", "space_group": "Cmcm", "property": "orbital make-up of the electronic states", "method": {"name": "r²SCAN, with Löwdin's projections of the states", "program": "our DFT code", "known_error": "In our tests on 61 crystals, our DFT code and VASP agreed within 0.05 eV on a centre and 1 point on a share nine times in ten, but another choice of orbitals often changes a share by 10 to 60% of itself, and typically moves a centre by 0.1 eV, or by 0.3 for an early metal's d and 0.7 for a metal's p."}, "notes": ["Our DFT code projects the states on free atoms' orbitals, made orthogonal by Löwdin's method, and our own script averages over energy, so counts and shares are approximate.", "A shell's centre is the mean energy of the middle 80% of its filled states, over all its element's atoms, and its marks are the means around their 10% and 90% points. Its count includes its share of the bonds, so a formally empty shell has one too.", "Energies are from the Fermi level, and states are counted down to −12 eV. A shell may have gaps between its marks, so its centre is a mean and needn't be a level. Weight in a distant band can pull a mark far out, and the centre too.", "Densities of states are of both spins, and are converged to about 5%, except beside narrow peaks and in dips. Those at the Fermi level are averaged over about 0.1 eV, so beside a steep edge they take in its tail.", "The rest of the states lies in shells that aren't named, such as most elements' outer s, or in no orbital, as between the atoms. Most metals' empty p shells aren't projected on, so their neighbours' counts and shares take in part of that weight.", "These states are calculated without spin–orbit coupling, which would split Pt 5d.", "The remaining notes are on the crystal's structure and ground state.", "r²SCAN can give a metal moments that are too large, or that the real one lacks, and can choose the wrong order."], "values": {"filled_shells": {"Co 3d": {"electrons_per_atom": 7.6, "centre_eV": -3.15, "lower_mark_eV": -5.5, "upper_mark_eV": -0.9}, "Pd 4d": {"electrons_per_atom": 9.3, "centre_eV": -2.76, "lower_mark_eV": -5.1, "upper_mark_eV": -0.8}, "Pt 5d": {"electrons_per_atom": 9.0, "centre_eV": -3.61, "lower_mark_eV": -5.9, "upper_mark_eV": -1.1}}, "states_at_the_fermi_level_per_eV_per_atom": 0.67, "mean_states_per_eV_per_atom_in_ranges_from_the_fermi_level": {"−1.5 to 0 eV": 1.2, "−0.3 to 0 eV": 0.7, "0 to 0.3 eV": 0.72, "0 to 1.5 eV": 0.8}, "shares_at_the_fermi_level_percent": {"Co 3d": 43, "Pd 4d": 24, "Pt 5d": 19, "the rest": 13}, "states_at_the_fermi_level_per_eV_per_atom_of_its_element": {"Co 3d": 0.87, "Pd 4d": 0.5, "Pt 5d": 0.39}}, "structure": {"cell": {"a": 2.701, "b": 15.324, "c": 4.022}, "sites": [["Co", "4c", 0, 0.0412, 0.25], ["Pd", "4c", 0, 0.2051, 0.25], ["Pt", "4c", 0, 0.3927, 0.25]], "relaxed_in": "r²SCAN", "starting_structure": "a calculated one from the Alexandria database"}, "ground_state": {"method": "r²SCAN", "program": "our DFT code", "energy_above_hull_meV_per_atom": 0, "magnetic_order": "ferromagnetic"}, "notes_on_the_results": {"notes": ["Within 1.5 eV of the Fermi level the density of states, per eV and atom and averaged over about 0.1 eV, is highest (1.66) at −1.25 eV. Within 1.5 eV of the Fermi level it is lowest (0.32) at the upper end of that range."]}, "run_times": {"this_property": ["Our DFT code, r²SCAN single point with density of states (6 atoms, 1,521 k-points, 10,000-point k-mesh for the density of states, spin-polarised): 88 s on 16 vCPUs (AMD EPYC)."]}}